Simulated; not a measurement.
{"formula": "CrPd9Sn2", "space_group": "P4/mmm", "property": "magnetic ground state among collinear orders", "method": {"name": "r²SCAN", "program": "dft", "known_error": "On metals of V to Ni other than oxides and halides in our tests, it told rightly whether a magnet has a net moment or is an antiferromagnet in 82 of 96, made strong magnets' net moments 14% too large on average, and gave moments to 13 of 22 that have no magnetic order. Its competing phases and elements may have used any of our builds. Put on one zero, their energies agreed within 0.13 meV per atom in nine of ten, but about one magnetic run in fifty ended in another state."}, "notes": ["The moments are spins alone, and a site's is that within a sphere whose radius is about 0.4 of its atom's shortest bond.", "The values with spin–orbit coupling rest on a further run, with no atom moved and the spins started along c. All the others leave it out.", "r²SCAN puts the magnetic metals Cr, Fe and Co too low in energy beside many of their compounds, so one that has been made can seem unstable, most of all where that element is among its competing phases.", "Plain r²SCAN's moments in the antiferromagnetic metals that we tested were about right where the measured ones are large, but 1 to 2 μB too high where those are about 2 μB or less. Plain r²SCAN also gives moments, small or large, to many metals that have no magnetic order."], "caution": "Some of these results are doubtful; see the notes after them.", "structure": {"cell": {"a": 3.982, "c": 11.818}, "sites": [["Cr", "1a", 0, 0, 0], ["Pd", "1c", 0.5, 0.5, 0], ["Pd", "2e", 0, 0.5, 0.5], ["Pd", "2h", 0.5, 0.5, 0.3307], ["Pd", "4i", 0, 0.5, 0.1614], ["Sn", "2g", 0, 0, 0.3296]], "relaxed_in": "r²SCAN", "starting_structure": "a calculated one from the Alexandria database"}, "values": {"magnetic_order": "antiferromagnetic", "kind_of_order_is_decided_in_this_method": true, "net_moment_μB_per_formula_unit": 0.0, "site_moments_μB": {"Cr": [3.39, -3.39]}, "with_spin_orbit": {"sizes_of_spin_moments_μB": {"Cr": 3.41}}, "without_it_on_the_same_k_points": {"sizes_of_spin_moments_μB": {"Cr": 3.41}}, "list_of_orders": [{"order": "the ground state's order (spins opposed in all of the Cr–Cr pairs at 3.98 Å and none at 11.80 Å)", "energy_meV_per_magnetic_atom": -43}, {"order": "spins opposed in all of the Cr–Cr pairs at 3.98 Å and all at 11.80 Å", "energy_meV_per_magnetic_atom": -37}, {"order": "parallel spins", "energy_meV_per_magnetic_atom": 0}, {"order": "spins opposed in none of the Cr–Cr pairs at 3.98 Å and all at 11.80 Å", "energy_meV_per_magnetic_atom": 1.3}]}, "ground_state": {"method": "r²SCAN", "program": "dft", "energy_above_hull_meV_per_atom": 20}, "notes_on_the_results": {"notes": ["By their coarse meshes of k-points, the list's energies can be several meV off.", "Spins are opposed in all of the Cr–Cr pairs at 3.98 Å and in none at 5.63 Å. The spins form alternating (110) layers, 2.8 Å apart.", "This is the lowest state found from six collinear starts. The list's distances and energies, per Cr, are from rougher runs with fewer k-points, on the structure relaxed from parallel spins. With the two compared states relaxed and with the full k-points, this state lies 48 meV per Cr below parallel spins. The list leaves out further states, from +4.8 up."]}}